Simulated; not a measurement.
{"formula": "LaCuO2", "space_group": "R-3m", "property": "quasiparticle band gap", "method": {"name": "G₀W₀ from r²SCAN with the DFT code's correction for the incomplete basis and the self-energy's off-diagonal terms, without phonons or spin–orbit coupling, but for the values that name the coupling", "program": "The DFT code, with the basis correction and the off-diagonal terms from", "known_error": "In our tests on 40 compounds of Cu, G₀W₀ from r²SCAN with the basis correction and the self-energy's diagonal alone missed 26 measured band gaps by 0.3 eV on average (by 14% in the median) and by 0.8 at worst, and was too wide in 6 and too narrow in 20. It lay from 0.19 eV below to 0.78 eV above the 14 measured optical gaps, which excitons can lower, and differed from them by 7% in the median. Spin–orbit coupling was included in those tests."}, "notes": ["For the gap with spin–orbit coupling, each band edge is moved as the coupling moves it in r²SCAN.", "Excitons absorb light below this gap: by some tens of meV in a covalent semiconductor, by up to several tenths of an eV in an oxide, and by 1 to 4 eV where molecular ions or separate groups, such as NO₂⁻ or VO₄³⁻, hold them.", "Coordinates of k are in the reciprocal axes of the conventional cell.", "The remaining notes are on the crystal's structure and ground state.", "r²SCAN binds monovalent Cu in oxides too weakly against divalent Cu and the metal, by about 0.1 eV for each Cu atom in our test against measurement. So it makes Cu₂O unstable against CuO and Cu, though the real one is stable."], "caution": "Some of these results are doubtful; see the notes after them.", "structure": {"cell": {"a": 3.853, "c": 16.889}, "sites": [["La", "3a", 0, 0, 0], ["Cu", "3b", 0, 0, 0.5], ["O", "6c", 0, 0, 0.3937]], "relaxed_in": "r²SCAN", "starting_structure": "a measured one from the Crystallography Open Database"}, "values": {"band_gap_eV": 4.2, "gap_type": "indirect, but nearly direct", "valence_top_at": "near k = (0.33, 0.33, 0.5)", "conduction_bottom_at": "zone-boundary point k = (0.5, 0, 0.5)", "least_direct_gap_eV": 4.24, "least_direct_gap_at": "zone-boundary point k = (0.5, 0, 0.5)", "numerical_error_eV": 0.35, "quasiparticle_weight_at_valence_top": null, "quasiparticle_weight_at_conduction_bottom": 0.8, "gap_between_the_same_states_in_r²SCAN_eV": null, "gap_between_the_same_states_with_bare_exchange_eV": null, "band_gap_with_spin_orbit_eV": 4.14, "least_direct_gap_with_spin_orbit_eV": 4.21}, "ground_state": {"method": "r²SCAN", "program": "dft", "energy_above_hull_meV_per_atom": 19, "band_gap_eV": 2.74, "magnetic_order": "none"}, "notes_on_the_results": {"notes": ["Other k-points, in another valley or along a flat band, lie so near an edge in energy that whether the gap is direct is too close to tell. Taken at face value, the valence band is 0.03 eV lower at the zone-boundary point k = (0, 0, 1.5) than at a point near k = (0.33, 0.33, 0.5).", "In r²SCAN the valence-band top is at the zone-boundary point k = (0, 0, 1.5), where G₀W₀'s band is too near its own top to tell which is higher.", "On 108 k-points, with the screening and the empty bands cut off at 100 eV, G₀W₀'s gap is an unconverged 3.38 eV between the two states that form the edges with the basis correction, but before the bands mix. Extrapolating the mesh, from 32 and 108 points, changes that by +0.01 eV. The DFT code's own correction for the incomplete basis, taken from two further runs on that finer mesh, one without it and one with it and with the program's own choice of bands and screening cutoff, changes it by +0.84 eV. The self-energy's off-diagonal terms, which let the bands mix, are from one more run on that mesh, with more bands, and change the gap by −0.02 eV. An edge lies between the mesh's points, where the correction is interpolated. The numerical error is about ±0.35 eV, mostly from the basis. The basis's share of that error isn't measured for this crystal, but is taken as 40% of the correction, and at least 0.25 eV. That of the mixing is taken as 1% of the gap.", "The correction brings another state to the valence top, which lies between the mesh's points, so its weight Z and the gaps between the same states aren't given.", "r²SCAN can mix the empty f levels of La with the d levels, which the off-diagonal terms can undo.", "The weights Z, the gaps between the same states and any remark on the bands' order are for the states before they mix.", "The compact d and f levels of Cu and La converge very slowly with the basis in GW, so where they form a band edge, the gap rests on the DFT code's correction for that basis, and may be off by a few tenths of an eV.", "The quasiparticle equation is linearised, but for the off-diagonal terms' effect, which is the difference between its roots with and without them. The weights Z are from the runs without the basis correction.", "The DFT code gives the quasiparticle levels and their correction for the basis, and our own scripts extrapolate them in k-points and interpolate them onto a denser mesh of k-points."]}, "run_times": {"this_property": ["G₀W₀@r²SCAN quasiparticle energies with their ground state, 2 runs (4 atoms, 185 bands, 100 eV screening cutoff): 16 s (32 k-points) and 36 s (108 k-points) on 4 vCPUs (Intel Xeon).", "r²SCAN single point with band energies (4 atoms, 196 k-points, bands at 14 k-points): 5 s on 4 vCPUs (Intel Xeon).", "G₀W₀@r²SCAN quasiparticle energies without the basis correction, with their ground state (4 atoms, 108 k-points, 185 bands, 100 eV screening cutoff): 32 s on 4 vCPUs (Intel Xeon).", "G₀W₀@r²SCAN quasiparticle energies with the basis correction, with their ground state (4 atoms, 108 k-points, 144 bands, 100 eV screening cutoff): 40 s on 4 vCPUs (Intel Xeon).", "G₀W₀@r²SCAN quasiparticle energies with the basis correction and off-diagonal terms, with their ground state (4 atoms, 108 k-points, 173 bands, 100 eV screening cutoff): 71 s on 4 vCPUs (Intel Xeon).", "r²SCAN+SOC single point with band energies (4 atoms, 196 k-points, with a search for the band edges over many further k-points): 24 s on 4 vCPUs (Intel Xeon).", "Together these used 15 vCPU-minutes."]}}